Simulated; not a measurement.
{"formula": "Ce5Sn3", "space_group": "I4/mcm", "property": "a calculation that gave no result", "of": {"calculation": "magnetocrystalline anisotropy", "settings": {"functional": "r2SCAN", "self-consistent": false}}, "method": {"name": "magnetocrystalline anisotropy, for the crystal as relaxed in r²SCAN", "program": "dft"}, "notes": ["The remaining notes are on the crystal's structure and ground state.", "r²SCAN leaves the 4f electron of trivalent Ce at the Fermi level, which can make an insulator a metal. A partly filled 4f shell has several states in r²SCAN, and a calculation can end in one that is up to 0.1 eV per atom above the lowest.", "r²SCAN can give a metal moments that are too large, or that the real one lacks, and can choose the wrong order."], "structure": {"cell": {"a": 12.676, "c": 6.228}, "sites": [["Ce", "4b", 0, 0.5, 0.25], ["Ce", "16k", 0.084, 0.2184, 0], ["Sn", "4a", 0, 0, 0.25], ["Sn", "8h", 0.1596, 0.6596, 0]], "relaxed_in": "r²SCAN", "starting_structure": "a measured one from the Crystallography Open Database"}, "ground_state": {"method": "r²SCAN", "program": "dft", "energy_above_hull_meV_per_atom": 0, "magnetic_order": "ferromagnetic"}, "notes_on_the_results": {"notes": ["The anisotropy is not settled, since the spins' response to spin–orbit coupling could not be solved."]}, "run_times": {"this_calculation": ["r²SCAN single point with force-theorem magnetic anisotropy, stopped by an error (16 atoms, 81 k-points, spin-polarised): 2.5 min on 16 vCPUs (AMD EPYC)."]}}